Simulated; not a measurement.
{"formula": "MnTaMoO6", "space_group": "P4_2nm", "property": "electric field gradients and quadrupole couplings", "method": {"name": "r²SCAN+U (U = 1.7 eV on Mn and 2.7 eV on Mo)", "program": "dft", "known_error": "In our tests on 74 crystals, none a known magnet or with a U, 83 quadrupole couplings lay typically 10% from the measured ones, but small ones can be far off, and in four salts with nearly degenerate d orbitals Fe's Mössbauer splittings were mostly 1.6 to 3 times too large."}, "notes": ["The gradients are for atoms at rest. Vzz is the tensor's principal value of largest size. A coupling is the size of eQVzz/h, for the isotope's tabulated quadrupole moment Q (Stone, IAEA, INDC(NDS)-0833, 2021). A site's number counts its element's sites in the structure's order.", "Spin–orbit coupling is left out, which can move the gradients at and beside Ta. In our tests it moved some heavy elements' by next to nothing, and Bi's in Bi₂Se₃ by over half.", "The gradients are those of the magnetic state, whose order, uneven filling of the orbitals or slight distortion can give a site a gradient or an asymmetry that the structure's symmetry forbids. Where it makes a site's atoms differ, the largest is given. An NQR line leaves out the hyperfine field of that order, which would split it.", "The remaining notes are on the crystal's structure and ground state.", "The gap in r²SCAN+U may be too narrow, but a U on Mo or W can also open a gap in a crystal that is really a metal.", "r²SCAN+U can choose the wrong magnetic order, or give one to a crystal that really has none."], "caution": "Some of these results are doubtful; see the notes after them.", "values": {"sites": {"Mn": {"Vzz_1e21_V_per_m2": -4.48, "asymmetry": 0.51, "Vzz_axis": "at right angles to c (towards a neighbouring O)", "isotope": "55Mn", "quadrupole_coupling_size_MHz": 35.7, "highest_NQR_line_MHz": 10.2}, "Ta": {"Vzz_1e21_V_per_m2": -23.9, "asymmetry": 0.91, "isotope": "181Ta", "quadrupole_coupling_size_MHz": 1830, "highest_NQR_line_MHz": 357}, "Mo": {"Vzz_1e21_V_per_m2": -3.34, "asymmetry": 0.71, "isotope": "95Mo", "quadrupole_coupling_size_MHz": 1.78, "highest_NQR_line_MHz": 0.493}, "O1": {"Vzz_1e21_V_per_m2": 3.16, "asymmetry": 0.38, "isotope": "17O", "quadrupole_coupling_size_MHz": 1.95, "highest_NQR_line_MHz": 0.571}, "O2": {"Vzz_1e21_V_per_m2": -3.06, "asymmetry": 0.72, "isotope": "17O", "quadrupole_coupling_size_MHz": 1.9, "highest_NQR_line_MHz": 0.525}, "O3": {"Vzz_1e21_V_per_m2": -3.06, "asymmetry": 0.84, "isotope": "17O", "quadrupole_coupling_size_MHz": 1.89, "highest_NQR_line_MHz": 0.513}}}, "structure": {"cell": {"a": 4.704, "c": 9.413}, "sites": [["Mn", "2a", 0, 0, 0], ["Ta", "2a", 0, 0, 0.3401], ["Mo", "2a", 0, 0, 0.6674], ["O", "4c", 0.1888, 0.1888, 0.4999], ["O", "4c", 0.2076, 0.2076, 0.8238], ["O", "4c", 0.2142, 0.2142, 0.1812]], "relaxed_in": "r²SCAN+U (U = 1.7 eV on Mn and 2.7 eV on Mo)", "starting_structure": "a calculated one from the Alexandria database"}, "ground_state": {"method": "r²SCAN+U", "program": "dft", "energy_above_hull_meV_per_atom": 41, "magnetic_order": "antiferromagnetic"}, "notes_on_the_results": {"notes": ["By Löwdin's projections, Mn's d orbitals hold 5.17 electrons, and dxy + dx²−y² − (dxz + dyz)/2 − dz² is −0.03, with z along the axis of Vzz. These counts move charge from anions to cations, so they compare only between sites with like neighbours, and to about 0.03 electron. A positive imbalance makes Vzz more positive, but uneven p orbitals, which aren't counted, often outweigh it.", "Where the asymmetry is near 1, Vzz's sign and axis say little.", "The remaining notes are on the crystal's structure and ground state.", "The electrons with a U may settle in several states, and this is the lowest that a search found in this cell."]}, "run_times": {"this_property": ["r²SCAN+U single point with electric field gradients (36 atoms, 100 k-points, spin-polarised): 35 s on 16 vCPUs (AMD EPYC).", "r²SCAN+U single point (36 atoms, 100 k-points, spin-polarised): 50 s on 16 vCPUs (AMD EPYC).", "Together these used 23 vCPU-minutes."]}}